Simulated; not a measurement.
{"step": "Al(dmap)I* → AlI* + dmap*", "abbreviations": {"dmap": "1-dimethylamino-2-propoxide, C5H12NO"}, "face": "θ-CuAl₂(001)", "about": "Part of a network of reactions for the thermal atomic layer deposition of CuAl2 on itself. The slab was cut from the crystal at rev-vdW-DF2's lattice (a = 6.044, c = 4.870 Å), and is 7.1 Å thick, with its lowest 55% of atoms held and Al outermost. In rev-vdW-DF2 it had the lowest surface energy of 29 endings of 9 low-index faces that aren't polar, each in its smallest cell, at chemical potentials midway between those of the film's equilibria with its two neighbouring solids. In rev-vdW-DF2's tests of this slab with Cl, CO and an adatom, a finer k-mesh than the energies' moved an energy of adsorption by up to 0.07 eV (5.8%), a wider cell (where the site was the same) by 0.02 eV (1.8%), and more held layers by 0.10 eV (8.0%), where the percentages are of those energies' mean size. The film is taken to be this form of the crystal, though it may grow in another, or be amorphous.", "method": "Plane-wave PAW DFT in our DFT code. rev-vdW-DF2 made the structures and vibrations, from starts that learned potentials proposed, and r²SCAN+rVV10, optB88-vdW and RPBE are single points on those structures. optB88-vdW is close kin to rev-vdW-DF2, so their agreement shows little, and RPBE has no dispersion, so it binds large fragments too weakly. A star marks what is adsorbed. Each fragment is alone in its cell on a clean face, where a film that grows is crowded and rough. Energies are electronic, with no zero-point energy unless they say so. The slab is Al64Cu24, with its lowest 48 atoms held, in a cell of 1.46 nm² by 25 Å, with a dipole correction. Its k-mesh is 3×3 for structures and 3×3 for energies, which are extrapolated from a Gaussian smearing of 0.2 eV. Each energy had a search for lower electronic states. rev-vdW-DF2's also tested for a magnet, and the other methods have spin only where it found one. Wavenumbers are with the slab held still, so by the reduced mass the stretch of a bond to one of its atoms is too low, by up to about half where that atom is much the lighter. Reactants and products are each at their lowest found, and apart, from runs that aren't among those timed here. Atoms count as bonded within 1.22 times the sum of their covalent radii plus 0.1 Å, and hollows of different stacking aren't told apart.", "search": "The learned potential PET-MAD began 32 scans, and refined the lowest. Another learned potential climbed from 32 copies of the lowest tops. DFT tried 3 of the lowest paths, and a lower one may exist. Moves between sites and conformers are taken to be faster than the step. One calculator jumped between all these structures, which is the likely cause of any warning on its trajectory's energy.", "known_errors": ["Against 15 barriers of small molecules on Ru, Rh, Ir and NiAl, derived from measurements (three are those of functionals that match molecular beams, one of them RPBE), the mean absolute error was 0.41 eV (46% of the mean size) in rev-vdW-DF2, 0.50 (55%) in r²SCAN+rVV10, 0.35 (39%) in optB88-vdW and 0.16 (18%) in RPBE. On average rev-vdW-DF2 put the 7 from the gas 0.56 eV (77%) too low, the 5 splittings on the surface 0.29 eV (31%) too low and the 3 recombinations 0.28 eV (22%) too high. In rev-vdW-DF2, 29 differences between them of over 0.2 eV (0.87 on average) were 58% off, and 86% had the right sign. So rev-vdW-DF2 missed our pass mark (0.2 eV and 25%, with differences under 50% off and 85% right in sign). RPBE met it. Trends between faces are barely tested. No measured case had a halogen, a precursor or a large ligand, or was on Mo or a silicide.", "In all 26 whole reactions that were checked against tabulated enthalpies (of metal halides, carbonyls and RuO₄), all four methods put the way from the gaseous precursor to the film too far uphill, by a mean 1.6 to 1.9 eV a molecule (47% to 57% of the mean size). Their spread doesn't show this error, and how it's shared among the steps is unknown.", "A random 162 steps were searched again on PET-MAD alone, about three times as hard and from another seed. In rev-vdW-DF2 its top was over 0.1 eV lower (about 14% of a typical barrier) in 24, and that much higher in 11. Only 10 of the lower ones were converged saddles that lead to the products, and those were at most 0.5 eV lower.", "As a test of the program alone, VASP made r²SCAN+rVV10 single points on the same structures for 1099 steps of smaller fragments without spin. Its barriers differed from our DFT code's by a mean 0.004 eV (0.6% of their mean size), and by at most 0.03."], "outcome": "The top is a saddle that was converged on DFT's forces, with a negative curvature along its mode. DFT relaxations from its two sides gave the structures before and after it. Those could stop at 0.05 eV/Å, so either may be a shelf and no true minimum. It's the highest point of a path of several stages, not all of which DFT followed.", "top_above_the_reactants_eV": {"rev-vdW-DF2": 1.19, "r²SCAN+rVV10": 1.21, "optB88-vdW": 1.23, "RPBE": 1.47, "range": "0.28 eV, 22% of their mean size (0.04 eV without RPBE)"}, "reaction_energy_eV": {"rev-vdW-DF2": 0.3, "r²SCAN+rVV10": 0.24, "optB88-vdW": 0.37, "RPBE": 0.47, "range": "0.23 eV, 67% of their mean size (0.13 eV without RPBE)", "signs": "agree"}, "rates": {"about": "By transition-state theory, at kT/h over the highest in free energy of the top and the two sides, with no tunnelling, diffusion or count of equivalent paths. Where two fragments meet, a constant is per site, and is to be multiplied by both coverages. The adsorbate's atoms vibrate harmonically on a rigid slab, with imaginary modes and those under 50 cm⁻¹ raised to that, which understates the entropy of what is loosely bound.", "°C": [200, 300, 400], "forward": {"rev-vdW-DF2_zero_point_change_to_the_top_eV": -0.04, "rev-vdW-DF2_prefactor_over_the_top_at_300_°C_per_s": "4.9e+12", "log10_rate_constant_per_s": {"rev-vdW-DF2": [0.4, 2.6, 4.1], "r²SCAN+rVV10": [0.1, 2.4, 3.9], "optB88-vdW": [-0.1, 2.2, 3.8], "RPBE": [-2.6, 0.1, 2.0], "range": [3.0, 2.5, 2.1], "range_without_RPBE": [0.5, 0.4, 0.3]}}, "backward": {"rev-vdW-DF2_zero_point_change_to_the_top_eV": -0.01, "rev-vdW-DF2_prefactor_over_the_top_at_300_°C_per_s": "3.7e+12", "log10_rate_constant_per_s": {"rev-vdW-DF2": [3.2, 4.9, 6.0], "r²SCAN+rVV10": [2.4, 4.2, 5.4], "optB88-vdW": [3.5, 5.1, 6.2], "RPBE": [2.0, 3.9, 5.2], "range": [1.5, 1.2, 1.0], "range_without_RPBE": [1.1, 0.9, 0.8]}}}, "in_rev-vdW-DF2": {"apart": {"Al(dmap)I*": "Al to 3 Al; O to 1 Al", "AlI*": "Al to 4 Al and 1 Cu; I to 1 Al", "dmap*": "O to 2 Al; N to 1 Al"}, "along_the_path": {"before": {"eV_against_the_top_on_the_structures_mesh": -0.5, "parting_Al1–O8_Å": 1.89, "bonded": "Al to 4 Al and 1 Cu; O to 1 Al; N to 1 Al; I to 1 Al"}, "top": {"eV_against_the_top_on_the_structures_mesh": 0.0, "parting_Al1–O8_Å": 2.64, "bonded": "Al to 4 Al and 1 Cu; O to 1 Al; N to 1 Al; I to 1 Al"}, "after": {"eV_against_the_top_on_the_structures_mesh": -0.67, "parting_Al1–O8_Å": 3.72, "bonded": "Al to 2 Al and 1 Cu; O to 2 Al; N to 1 Al; I to 1 Al"}}, "at_the_top": {"bonds_to_the_slab_Å": {"Al1–Cu(s)": [2.54], "Al1–Al(s)": [2.59, 2.63, 3.08, 3.15], "O8–Al(s)": [1.77], "N12–Al(s)": [2.21], "I21–Al(s)": [2.98]}, "own_bonds_Å": {"C2–C6": 1.52, "C6–O8": 1.42, "C6–C9": 1.53, "C9–N12": 1.5, "N12–C13": 1.49, "N12–C17": 1.49, "Al1–I21": 2.74}, "bader_charge_e": -1.07, "bader_charges_e": {"Al1": 0.64, "C2": 0.01, "C6": 0.53, "O8": -1.42, "C9": 0.28, "N12": -1.09, "C13": 0.28, "C17": 0.27, "I21": -0.72}, "work_function_eV": {"clean": 4.06, "with_it": 3.37}, "d_band_centre_of_the_bonded_atoms_when_clean_eV": -3.8, "largest_move_of_a_slab_atom_Å": 0.73, "wavenumbers_cm-1": "139i 33 39 52 75 76 103 125 133 166 179 190 209 248 280 283 302 317 332 411 440 473 480 632 781 849 900 934 968 982 1043 1071 1076 1140 1151 1166 1203 1295 1314 1339 1347 1375 1384 1404 1415 1418 1426 1433 1440 1443 1454 2851 2906 2913 2917 2921 2970 2982 2995 2997 3007 3029 3065", "structure_Å": "Al1 0.00 0.00 1.54; C2 -2.27 3.84 3.09; H3 -3.18 3.25 2.87; H4 -2.34 4.21 4.12; H5 -2.28 4.71 2.41; C6 -1.04 2.97 2.91; H7 -1.20 2.08 3.57; O8 -0.87 2.49 1.59; C9 0.31 3.50 3.37; H10 0.26 3.77 4.45; H11 1.02 2.67 3.26; N12 0.91 4.66 2.64; C13 0.26 5.94 3.05; H14 0.83 6.78 2.65; H15 0.24 6.01 4.15; H16 -0.76 6.00 2.65; C17 2.33 4.72 3.09; H18 2.87 3.84 2.73; H19 2.81 5.62 2.67; H20 2.37 4.76 4.19; I21 -2.16 -0.72 3.05; Cu(s) -0.51 0.20 -0.94; Al(s) -2.63 -0.74 0.11; Al(s) -1.59 2.23 0.00; Al(s) 0.47 -2.14 0.09; Al(s) 1.78 1.21 0.10; Al(s) 0.87 4.53 0.43"}}, "run_times": ["a search for a fragment's poses with the learned potential PET-MAD (109 atoms): 743 s on 16 vCPUs (AMD EPYC).", "a search for a step's saddles with the learned potential PET-MAD (109 atoms): 2,084 s on 16 vCPUs (Intel Xeon).", "rev-vdW-DF2 search for a saddle and its ends in our DFT code, with the learned potential PET-MAD choosing the steps, 2 runs (109 atoms): 1,063 to 1,357 s each on 16 vCPUs (AMD EPYC).", "rev-vdW-DF2 relaxation of a slab in our DFT code (88 atoms): 45 s on 16 vCPUs (AMD EPYC).", "rev-vdW-DF2 single point on a slab in our DFT code, with a search for lower electronic states, 3 runs (88 to 109 atoms): 29 to 462 s each on 16 vCPUs (AMD EPYC, Intel Xeon).", "r²SCAN+rVV10 single point on a slab in our DFT code, with a search for lower electronic states, 2 runs (88 to 109 atoms): 112 to 186 s each on 16 vCPUs (AMD EPYC).", "optB88-vdW single point on a slab in our DFT code, with a search for lower electronic states, 2 runs (88 to 109 atoms): 32 to 52 s each on 16 vCPUs (AMD EPYC).", "RPBE single point on a slab in our DFT code, with a search for lower electronic states, 2 runs (88 to 109 atoms): 34 to 50 s each on 16 vCPUs (AMD EPYC).", "searches for saddles and their ends with a learned potential, and not DFT (109 atoms): 25 s on one shared H100.", "rev-vdW-DF2 force constants of an adsorbate by finite differences in our DFT code, 4 runs (109 atoms): 704 to 1,576 s each on 16 vCPUs (AMD EPYC, Intel Xeon)."]}